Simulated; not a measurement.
{"formula": "GaAl2N3", "space_group": "Cc", "property": "point defect", "of": {"defect": "Si on Al's site", "site": ["Al", "4a", 0.4993, 0.0831, 0.4998]}, "method": {"name": "r²SCAN supercell at one k-point, searched from several starting structures in PBEsol, corrected for its size, and set against HSE06's band edges", "program": "VASP 6.6.1, with our DFT code for the band edges and the permittivity, and pydefect 0.10.1 for the correction"}, "notes": ["The remaining notes are on the crystal's structure and ground state.", "The gap in r²SCAN is typically 20 to 30% too narrow, by our tests."], "caution": "Some of these results are doubtful; see the notes after them.", "values": {"host_band_gap_eV": 4.57, "stable_charges": [1, 0], "transition_levels": [{"charges": "+1/0", "above_valence_band_eV": 4.49, "below_conduction_band_eV": 0.07, "kind": "shallow donor"}], "formation_energy_with_fermi_level_at_valence_band_top_eV": {"+1": -2.75, "0": 1.74}, "formation_energy_with_fermi_level_in_mid_gap_eV": -0.47, "growth_for_these_energies": {"favours_the_defect": "most", "chemical_potentials_from_elements_at_0_K_eV": {"Si": -1.25, "Al": -1.96}, "in_equilibrium_with": ["the phases into which the crystal would decompose, in its place", "elemental Ga", "solid AlN from the Materials Project", "solid GaN from the Materials Project", "solid Si₃N₄ from the Materials Project"]}}, "structure": {"cell": {"a": 5.403, "b": 9.359, "c": 5.404, "beta": 109.48}, "sites": [["Ga", "4a", 0, 0.0844, 0], ["Al", "4a", 0, 0.2512, 0.4998], ["Al", "4a", 0.4993, 0.0831, 0.4998], ["N", "4a", 0.3692, 0.4123, 0.118], ["N", "4a", 0.3716, 0.245, 0.6281], ["N", "4a", 0.3837, 0.083, 0.1286]], "relaxed_in": "r²SCAN", "starting_structure": "a calculated one from the Alexandria database"}, "ground_state": {"method": "r²SCAN", "program": "our DFT code", "energy_above_hull_meV_per_atom": 18, "magnetic_order": "none"}, "notes_on_the_results": {"notes": ["Charges from +1 to −1 were calculated, in a supercell of 96 atoms whose images lie 10.8 Å apart. There, at one mean-value k-point, away from Γ, VASP relaxed ten defect structures with PBEsol, and then, with r²SCAN, the best at each charge that the defect held. A relaxation stops, often at its first step in the second functional, once it is predicted to gain under 4 meV more in the first or 8 meV in the second, and that gain is counted. One that runs out of steps may have up to 50 meV left. The size correction (after Kumagai and Oba) uses a static permittivity of 8.5 to 8.6 by axis. Of two sites it is on the one that is lowest at a charge of +1, by 0.02 eV in PBEsol. Its other charges were started only there, and on another site its levels may differ.", "Aligned by the mean electrostatic potential, HSE06's valence-band top lies 0.64 eV below r²SCAN's, and its conduction-band bottom 0.06 eV above r²SCAN's, whose gap is 3.87 eV with the supercell's settings. Unless it is said below, a deep level stays put while those edges move, so its depth changes by that edge's shift.", "The level (+1/0) is shallow: no deeper state of its electron was found by a search that began in PBEsol, and a hydrogen-like model with a calculated band mass of 0.38 free-electron masses binds it by roughly 0.071 eV.", "At a charge of +1, it has 4 N at 1.78 Å, where Al had 4 N at 1.89 Å.", "These energies put the crystal 18 meV per atom above its competing phases of other formulas, which is within the functional's error, so it is taken as level with them, which narrows the chemical potentials' range or fixes them.", "With the Fermi level at the valence-band top, the formation energy is 7.21 eV at a charge of −1. By these runs that charge is never stable, and in a larger cell the defect may not keep it.", "N₂ is taken as no richer than at 1000 K and 1 bar, and all else is at 0 K. With the Fermi level less than 2.75 eV above the valence-band top its energy is below zero, so it would form until it had pushed the Fermi level back.", "Only the nearest neighbours are listed, so longer bonds may be left out. HSE06 often makes so wide a gap too narrow, by a few tenths of an eV or, in the widest, by over 2 eV, so levels may lie further from one edge or both than is given, and one just inside the true gap may be missed. The edges' error also passes into the formation energies of charged states, and of those with a shallow or localised carrier.", "The remaining notes are on the crystal's structure and ground state.", "Another structure of this formula, one from the Materials Project in space group Cm, lies 12 meV per atom below the crystal."], "on_the_method": {"known_error": "Twenty donors' levels were 0.15 eV from measured ones on average, but the seven deeper than 0.1 eV were 0.4 off and the worst 1.4; formation energies were 0.5 eV off for Schottky and Frenkel pairs, nearly all in halides, and a like calculation of neutral oxygen vacancies was 0.8 eV off."}}, "run_times": {"this_property": ["Our DFT code, r²SCAN single point (12 atoms, 80 k-points): 8 s on 4 vCPUs (AMD EPYC).", "Our DFT code, HSE06 single point with band energies (12 atoms, 36 k-points, bands at 1 k-point): 21 s on 16 vCPUs (AMD EPYC).", "Our DFT code, r²SCAN single point with band energies (12 atoms, 135 k-points, bands at 4 k-points): 12 s on 4 vCPUs (AMD EPYC).", "Our DFT code, r²SCAN DFPT Γ-point phonons, permittivity and Born charges with their ground state (12 atoms, 80 k-points, further k-points of its own for the field's response): 26 s on 16 vCPUs (AMD EPYC).", "pydefect, finite-size charge corrections, 12 runs: 2 to 4 s each on 4 vCPUs (AMD EPYC), summing to 31 s.", "Its runs, timed or not, include those on the perfect crystal, and any on an element, but not those behind its hull of competing phases."]}}